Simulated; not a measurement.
{"formula": "CsCdI3", "space_group": "C2/m", "property": "relaxed structure and formation energy", "method": {"name": "r²SCAN+rVV10", "program": "our DFT code"}, "notes": ["A learned potential took the relaxation's first steps, and DFT finished it. No distortion of lower symmetry was looked for, except any that an order of spins or orbitals brings, so the crystal may be unstable against one.", "The values with spin–orbit coupling rest on a further run, with no atom moved. All the others leave it out. In our tests on six compounds, our DFT code and VASP differed by 0.01 eV per atom on average in the coupling's effect on the formation energy.", "The hull is built from a list of measured and predicted phases of these elements, in the same method. Most of those were relaxed by a learned potential and then loosely by DFT, which in a few left the potential's cell as it was.", "A label such as I1 counts that element's sites, in the structure's order.", "The formation energy is relative to bcc Cs, hcp Cd and solid I₂.", "The gap of a halide in r²SCAN+rVV10 is typically 25 to 35% too narrow, by our tests.", "With spin–orbit coupling a gap in r²SCAN+rVV10 is usually too narrow, so it needn't be nearer the real one than the gap without."], "structure": {"cell": {"a": 13.502, "b": 11.326, "c": 5.937, "beta": 89.73}, "sites": [["Cs", "4i", 0.1913, 0, 0.7621], ["Cd", "4g", 0, 0.3318, 0], ["I", "4i", 0.3881, 0, 0.2544], ["I", "8j", 0.1302, 0.2074, 0.2627]], "relaxed_in": "r²SCAN+rVV10", "before_relaxation": {"source": "a calculated one from the Alexandria database", "space_group": "C2/m", "cell": {"a": 14.389, "b": 11.592, "c": 6.134, "beta": 90.45}, "sites": [["Cs", "4i", 0.2027, 0, 0.7573], ["Cd", "4g", 0, 0.3301, 0], ["I", "4i", 0.3941, 0, 0.2409], ["I", "8j", 0.1286, 0.2062, 0.2462]]}}, "values": {"formation_energy_eV_per_atom": -1.143, "energy_above_hull_meV_per_atom": 16, "cohesive_energy_eV_per_atom": 2.44, "band_gap_eV": 3.17, "gap_is_direct": true, "least_direct_gap_eV": 3.17, "density_g_per_cm3": 4.58, "volume_Å3_per_atom": 45.4, "magnetic_order": "none", "formation_energy_with_spin_orbit_eV_per_atom": -1.13, "band_gap_with_spin_orbit_eV": 2.92, "least_direct_gap_with_spin_orbit_eV": 2.92, "dimensions_of_bonding": 3, "is_polar": false, "nearest_neighbours_Å": {"Cd–I": 2.74, "Cs–I": 3.87}, "neighbours": {"Cs": "8 I at 3.87 to 4.10 Å", "Cd": "4 I (2 at 2.74 and 2 at 2.86 Å) [CdI₄ tetrahedron, angles 96 to 118°]", "I1": "2 Cd at 2.86 Å (84° apart) and 2 Cs at 3.96 and 4.01 Å", "I2": "1 Cd at 2.74 Å and 3 Cs (2 at 3.87 and 1 at 4.10 Å)"}, "shortest_distances_of_other_pairs_Å": {"Cd–Cd": 3.81}, "lowest_mixture_of_other_formulas": [{"formula": "Cs2CdI4", "space_group": "P2_1/m", "share_of_atoms": 0.7, "formation_energy_eV_per_atom": -1.352, "structure_is_from": "the Materials Project"}, {"formula": "CdI2", "space_group": "P6_3mc", "share_of_atoms": 0.3, "formation_energy_eV_per_atom": -0.71, "structure_is_from": "the Materials Project"}], "energy_above_that_mixture_meV_per_atom": 16}, "notes_on_the_results": {"notes": ["Through its 4 I, Cd shares an edge with 1 Cd. That count leaves out Cs.", "Another structure of this formula, one built by analogy in space group P6_3/mmc, lies 13 meV per atom below the crystal. That structure has a formation energy of −1.156 eV per atom and 41.6 Å³ per atom, and is listed with 10 atoms in its primitive cell. On its own mesh of k-points, that structure's gap is 2.4 eV in r²SCAN+rVV10.", "The relaxed crystal is itself among the listed phases, one from Alexandria.", "No moments survive from a start with parallel spins.", "The band gap is direct, at Γ."], "on_the_method": {"known_error": "On compounds with a large volume per atom in our tests, it missed measured formation enthalpies by 0.06 eV per atom and volumes by 1.7% on average. Its competing phases and elements may have used any of our builds. Put on one zero, their energies agreed within 0.13 meV per atom in nine of ten, but about one magnetic run in fifty ended in another state."}}, "run_times": {"relaxation_and_ground_state": ["The learned potential PET-MAD, first guess at the structure, which DFT may not use (10 atoms): 11 s on 4 vCPUs (Intel Xeon).", "Our DFT code, r²SCAN+rVV10 single point, 2 runs (10 atoms): 13 s (16 k-points) and 34 s (24 k-points, spin-polarised) on 4 vCPUs (AMD EPYC).", "Our DFT code, r²SCAN+rVV10 relaxation, 2 runs (10 atoms): 6 s (96 k-points, 2 steps) and 8 s (24 k-points, 9 steps) on 16 vCPUs (AMD EPYC).", "Our DFT code, r²SCAN+rVV10 single point with band energies (10 atoms, 24 k-points, bands at 64 k-points): 7 s on 16 vCPUs (AMD EPYC).", "Our DFT code, r²SCAN+rVV10 single point with band energies (10 atoms, 24 k-points, bands at 5 k-points): 11 s on 4 vCPUs (AMD EPYC).", "Our DFT code, r²SCAN+rVV10+SOC single point with band energies, 2 runs (10 atoms, 16 k-points): 10 s (bands at 10 k-points) and 16 s (with a search for the band edges over many further k-points) on 16 vCPUs.", "Together these used 17 vCPU-minutes."]}}